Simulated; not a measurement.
{"material": "amorphous SiO₂/largely crystalline HfO₂ with an oxide layer of 75% Th and 25% Mg", "family": "dipole layers between amorphous silica and largely crystalline hafnia", "design": {"dopant": "Th", "codopant": "Mg", "share": 25}, "added_cations_1e14_per_cm2": {"Mg": 1.81, "Th": 5.44}, "method": "Learned potentials made this structure. NEP89 quenched the two films, and PET-MAD relaxed them, and then, with every mass set to 25 u, melted the middle of the stack at 5000 K, held it at 3200 K for 4.5 ps, cooled it to 1400 K in 9 ps and then to 100 K, and relaxed it. r²SCAN at 500 eV (PAW, Γ point, dipole correction) then relaxed it for up to 12 steps, towards 0.12 eV/Å. Atoms tagged 0 stayed where the potentials put them, and those tagged 2 moved as one body. The undoped stacks' and crystalline oxides' values were calculated beforehand in the DFT code, with the same PAW files. A threshold shift is the vacuum step of a blank, which is the same stack with a layer of HfO₂, less this stack's.", "check_against_measurements": "This method missed its check: for six elements, differences between mean shifts were 0.32 V off, where 0.25 was allowed and predicting no change gives 0.44. That supports a large change's direction, and not its size. The other quantities are unchecked. No measured shift was compared for Th.", "limits": "There is no silicon channel, gate metal or fixed charge, and the layer was put at the interface by hand. The potentials have no explicit long-range electrostatics. PET-MAD's energies favour large dipoles more than r²SCAN's do, so it probably exaggerates differences between layers. The slab's free faces can set its gap. The melt's height is fixed by an assumed volume for each oxide, which the added thickness mostly repeats.", "note": "This is one small glass. Its step scatters from glass to glass by 0.6 to 1.2 V, depending on the layer, so only the mean of many is a prediction. A state's shares are as the DFT code divides it among the atoms, and another division would give other shares.", "zero_of_the_shifts": "The blank only adds HfO₂ to HfO₂, which should shift nothing, yet its vacuum step lies 0.26 ± 0.05 V from that of the stack with no layer, for an unknown cause. So the zero of these shifts is unsure by about that much, and those from the blank were mostly more negative than the measured ones.", "threshold_shift_of_all_cells_V": {"mean": -0.426, "standard_error": 0.066, "cells": 126, "mean_from_the_stack_with_no_layer": -0.151}, "r2SCAN": {"vacuum_step_hafnia_less_silica_eV": -0.917, "slab_gap_eV": 3.637, "highest_filled_state_shares": {"O": 0.93, "Si": 0.01, "Hf": 0.05, "Th": 0.01, "Mg": 0.0}, "lowest_empty_state_shares": {"O": 0.4, "Si": 0.01, "Hf": 0.58, "Th": 0.01, "Mg": 0.0}, "threshold_shift_V": -0.254, "largest_force_left_eV_per_angstrom": 0.09, "dopants": {"Mg": {"effective_coordination_number": 4.65, "oxygen_bond_angstrom": 2.056, "share_of_its_oxygens_on_Si": 0.3, "share_of_its_oxygens_on_Hf": 0.8}, "Th": {"effective_coordination_number": 5.74, "oxygen_bond_angstrom": 2.35, "share_of_its_oxygens_on_Si": 0.54, "share_of_its_oxygens_on_Hf": 0.57}}, "Si_O_Si_bridges": 38, "oxygens_on_one_Si": 20, "O_O_bonds": 0}, "structure_from_the_learned_potentials": {"cell_angstrom": [10.5, 10.5, 29.0], "elements": "O O O O O Si Si O O O O O O O Si O O Si O O O Si Si Si Si O O Si O O O Si O Si O O O O O O O Si O O O Si O Si O O Si Si O O Si O Si O O Si Si O O O Si O Si O O Si O Si Hf Hf Hf Hf Hf O O O O Hf O O Hf O Hf Hf Hf O O O O Hf O Hf O O O O O O O O O O O O O O O Hf Hf O Hf O Hf O O O Hf O Hf O O O O Hf O Hf O Hf Hf Hf O O O O O O O O O Hf O O Th O Th Th O Mg Th Th O O O Mg O O Th O O O O O", "tags": "1110111100111110000111101000101100000110110110000100000100101100011000012121212121222121221112221112222122112112122122121111221111112122122122111111111111111111111111", "positions_angstrom": [[2.558, 0.187, 9.742], [2.423, 8.193, 10.552], [2.058, 4.436, 9.935], [6.349, 4.383, 5.658], [6.823, 9.033, 9.07], [1.92, 8.54, 12.061], [2.982, 3.484, 10.911], [5.905, 7.824, 11.394], [3.03, 7.819, 6.011], [0.044, 4.913, 8.389], [10.262, 10.364, 10.265], [0.091, 0.728, 14.691], [5.414, 10.342, 15.881], [5.86, 5.464, 11.99], [9.675, 9.009, 11.072], [4.617, 9.996, 6.179], [5.6, 1.878, 5.665], [1.66, 4.864, 8.445], [2.139, 3.711, 7.413], [5.501, 9.634, 13.42], [8.238, 6.372, 11.508], [7.912, 2.631, 10.727], [2.483, 9.161, 9.245], [7.954, 4.515, 5.923], [6.698, 6.435, 10.956], [3.749, 8.804, 8.359], [10.024, 2.492, 7.344], [2.183, 3.877, 5.792], [6.666, 2.853, 9.726], [4.959, 3.397, 7.738], [2.233, 2.128, 11.456], [9.902, 9.82, 15.251], [3.728, 3.622, 5.362], [8.817, 10.15, 6.059], [9.662, 0.844, 5.327], [1.021, 2.878, 5.197], [1.15, 9.013, 8.357], [8.347, 3.755, 15.008], [6.587, 6.428, 9.322], [2.187, 6.271, 7.85], [2.661, 7.522, 13.067], [5.227, 0.478, 14.352], [5.723, 0.973, 8.137], [9.593, 8.204, 9.645], [7.959, 3.564, 12.037], [6.803, 7.678, 8.209], [1.872, 5.429, 5.383], [10.202, 9.527, 8.841], [5.679, 7.827, 7.04], [6.844, 8.551, 17.234], [5.149, 3.364, 6.11], [10.038, 2.383, 5.716], [9.385, 9.998, 7.56], [8.171, 4.303, 7.538], [5.798, 0.552, 6.555], [4.518, 0.582, 11.335], [9.48, 3.697, 8.286], [8.848, 3.365, 5.176], [0.284, 8.372, 12.125], [4.233, 8.568, 6.845], [5.403, 8.923, 16.612], [9.196, 3.344, 9.869], [7.244, 10.468, 6.175], [8.555, 5.945, 5.406], [9.135, 7.288, 6.125], [4.156, 2.826, 9.982], [5.336, 2.434, 8.936], [8.223, 7.359, 7.484], [0.26, 7.228, 6.303], [1.817, 6.752, 6.338], [8.934, 8.699, 5.324], [2.923, 0.675, 11.256], [0.968, 1.289, 23.387], [9.826, 4.825, 19.564], [3.562, 3.04, 22.303], [2.436, 2.761, 18.483], [8.81, 6.54, 22.279], [1.472, 0.922, 19.131], [2.446, 4.788, 22.007], [3.669, 4.41, 17.969], [7.691, 4.79, 21.995], [9.026, 7.107, 13.517], [4.933, 3.044, 23.776], [7.375, 10.034, 23.813], [6.227, 1.288, 23.399], [3.86, 9.834, 20.136], [3.563, 6.541, 22.3], [1.985, 1.365, 15.075], [8.808, 10.039, 22.278], [2.119, 3.037, 23.824], [9.771, 6.479, 15.5], [0.509, 6.048, 18.556], [8.926, 3.05, 20.263], [6.228, 4.789, 23.396], [10.177, 3.039, 23.754], [0.972, 4.787, 23.389], [1.304, 2.477, 16.781], [5.686, 6.235, 18.285], [4.054, 6.631, 20.19], [4.972, 1.296, 21.817], [4.973, 8.29, 21.816], [7.376, 6.54, 23.81], [2.118, 6.54, 23.816], [6.454, 10.16, 19.328], [7.692, 8.289, 21.992], [10.219, 1.293, 21.798], [0.796, 3.32, 19.44], [8.895, 4.434, 17.727], [10.22, 8.293, 21.799], [4.333, 8.791, 17.854], [3.975, 1.342, 18.306], [6.229, 8.287, 23.394], [8.248, 9.842, 18.158], [7.376, 3.041, 23.812], [0.971, 8.29, 23.387], [3.674, 3.084, 20.206], [3.561, 10.043, 22.299], [4.932, 10.043, 23.771], [9.249, 8.092, 17.888], [2.117, 10.04, 23.82], [2.63, 10.021, 18.3], [3.21, 4.406, 12.192], [5.333, 1.389, 19.723], [8.908, 6.498, 20.2], [10.178, 6.541, 23.754], [4.932, 6.541, 23.776], [1.377, 8.525, 18.511], [5.109, 8.285, 19.705], [2.32, 6.255, 16.132], [4.929, 4.716, 19.612], [8.879, 1.416, 18.207], [4.341, 5.754, 16.555], [8.809, 3.04, 22.279], [10.135, 1.503, 19.762], [2.444, 1.292, 22.004], [10.22, 4.788, 21.801], [2.238, 10.114, 12.326], [2.447, 8.293, 22.006], [4.97, 4.794, 21.816], [10.402, 5.671, 12.873], [10.176, 10.045, 23.753], [7.691, 1.289, 22.001], [9.017, 8.903, 14.293], [0.706, 7.266, 16.964], [0.583, 8.902, 15.807], [2.507, 0.074, 16.455], [9.482, 2.513, 16.298], [6.246, 1.722, 14.108], [5.003, 7.309, 13.393], [1.876, 5.193, 13.897], [8.333, 8.985, 11.899], [10.237, 8.019, 19.727], [7.827, 6.171, 16.748], [6.441, 10.03, 11.026], [3.751, 1.135, 14.211], [1.39, 3.205, 14.372], [8.006, 1.103, 11.056], [9.388, 4.82, 11.454], [6.151, 3.144, 19.42], [7.267, 6.473, 14.245], [6.435, 3.954, 13.896], [8.842, 0.017, 16.29], [9.283, 10.021, 19.974], [4.274, 5.372, 14.494], [4.989, 7.626, 15.715], [6.084, 4.786, 16.117]]}, "structure_after_r2SCAN": {"cell_angstrom": [10.5, 10.5, 29.0], "elements": "O O O O O Si Si O O O O O O O Si O O Si O O O Si Si Si Si O O Si O O O Si O Si O O O O O O O Si O O O Si O Si O O Si Si O O Si O Si O O Si Si O O O Si O Si O O Si O Si Hf Hf Hf Hf Hf O O O O Hf O O Hf O Hf Hf Hf O O O O Hf O Hf O O O O O O O O O O O O O O O Hf Hf O Hf O Hf O O O Hf O Hf O O O O Hf O Hf O Hf Hf Hf O O O O O O O O O Hf O O Th O Th Th O Mg Th Th O O O Mg O O Th O O O O O", "tags": "1110111100111110000111101000101100000110110110000100000100101100011000012121212121222121221112221112222122112112122122121111221111112122122122111111111111111111111111", "positions_angstrom": [[2.57, 0.168, 9.754], [2.454, 8.167, 10.543], [2.044, 4.41, 9.932], [6.349, 4.383, 5.658], [6.817, 9.022, 9.076], [1.955, 8.497, 12.058], [2.972, 3.456, 10.903], [5.95, 7.736, 11.377], [3.03, 7.819, 6.011], [0.044, 4.913, 8.389], [10.283, 10.346, 10.275], [0.162, 0.6, 14.612], [5.494, 10.235, 15.821], [5.879, 5.342, 11.904], [9.704, 8.98, 11.062], [4.617, 9.996, 6.179], [5.6, 1.878, 5.665], [1.66, 4.864, 8.445], [2.139, 3.711, 7.413], [5.469, 9.526, 13.366], [8.254, 6.279, 11.429], [7.924, 2.576, 10.676], [2.482, 9.15, 9.244], [7.954, 4.515, 5.923], [6.709, 6.344, 10.898], [3.749, 8.804, 8.359], [10.024, 2.492, 7.344], [2.183, 3.877, 5.792], [6.666, 2.885, 9.715], [4.959, 3.397, 7.738], [2.238, 2.093, 11.452], [9.967, 9.703, 15.18], [3.728, 3.622, 5.362], [8.817, 10.15, 6.059], [9.662, 0.844, 5.327], [1.021, 2.878, 5.197], [1.15, 9.013, 8.357], [8.377, 3.712, 14.981], [6.57, 6.394, 9.269], [2.187, 6.271, 7.85], [2.672, 7.459, 13.059], [5.285, 0.379, 14.302], [5.723, 0.973, 8.137], [9.607, 8.191, 9.63], [8.013, 3.463, 12.018], [6.803, 7.678, 8.209], [1.872, 5.429, 5.383], [10.202, 9.527, 8.841], [5.679, 7.827, 7.04], [6.954, 8.433, 17.146], [5.149, 3.364, 6.11], [10.038, 2.383, 5.716], [9.385, 9.998, 7.56], [8.171, 4.303, 7.538], [5.798, 0.552, 6.555], [4.551, 0.613, 11.331], [9.48, 3.697, 8.286], [8.848, 3.365, 5.176], [0.319, 8.332, 12.1], [4.233, 8.568, 6.845], [5.508, 8.809, 16.55], [9.212, 3.3, 9.847], [7.244, 10.468, 6.175], [8.555, 5.945, 5.406], [9.135, 7.288, 6.125], [4.156, 2.827, 9.977], [5.336, 2.429, 8.937], [8.223, 7.359, 7.484], [0.26, 7.228, 6.303], [1.817, 6.752, 6.338], [8.934, 8.699, 5.324], [2.955, 0.65, 11.262], [1.092, 1.162, 23.32], [9.941, 4.697, 19.491], [3.686, 2.913, 22.236], [2.543, 2.637, 18.423], [8.935, 6.413, 22.212], [1.603, 0.808, 19.077], [2.57, 4.661, 21.94], [3.758, 4.284, 17.903], [7.815, 4.664, 21.928], [9.052, 7.008, 13.435], [5.057, 2.917, 23.709], [7.499, 9.907, 23.746], [6.351, 1.161, 23.332], [3.965, 9.723, 20.07], [3.687, 6.414, 22.233], [2.035, 1.282, 15.004], [8.933, 9.912, 22.211], [2.244, 2.91, 23.757], [9.846, 6.351, 15.428], [0.622, 5.94, 18.511], [9.038, 2.923, 20.194], [6.352, 4.662, 23.329], [10.301, 2.912, 23.687], [1.096, 4.66, 23.322], [1.424, 2.351, 16.737], [5.776, 6.102, 18.204], [4.164, 6.508, 20.126], [5.096, 1.169, 21.75], [5.097, 8.163, 21.749], [7.5, 6.413, 23.743], [2.242, 6.413, 23.749], [6.547, 10.034, 19.255], [7.816, 8.162, 21.925], [10.344, 1.166, 21.731], [0.907, 3.201, 19.386], [9.023, 4.305, 17.644], [10.344, 8.166, 21.732], [4.434, 8.685, 17.786], [4.086, 1.221, 18.213], [6.353, 8.16, 23.327], [8.361, 9.723, 18.092], [7.5, 2.914, 23.745], [1.096, 8.164, 23.32], [3.793, 2.949, 20.14], [3.685, 9.916, 22.232], [5.056, 9.916, 23.704], [9.353, 7.975, 17.818], [2.241, 9.913, 23.753], [2.73, 9.916, 18.197], [3.189, 4.368, 12.192], [5.42, 1.269, 19.644], [9.01, 6.364, 20.133], [10.302, 6.414, 23.687], [5.056, 6.414, 23.709], [1.473, 8.429, 18.427], [5.202, 8.182, 19.645], [2.378, 6.15, 16.085], [5.027, 4.592, 19.54], [9.038, 1.282, 18.132], [4.398, 5.643, 16.506], [8.933, 2.913, 22.212], [10.259, 1.382, 19.697], [2.568, 1.165, 21.937], [10.344, 4.661, 21.734], [2.291, 10.072, 12.338], [2.571, 8.166, 21.939], [5.094, 4.667, 21.749], [10.443, 5.614, 12.79], [10.3, 9.918, 23.686], [7.815, 1.162, 21.934], [9.052, 8.777, 14.258], [0.768, 7.168, 16.917], [0.648, 8.774, 15.722], [2.543, -0.041, 16.359], [9.591, 2.424, 16.21], [6.354, 1.56, 13.988], [5.021, 7.18, 13.354], [1.867, 5.123, 13.9], [8.362, 8.911, 11.889], [10.336, 7.891, 19.659], [7.897, 6.008, 16.645], [6.45, 9.962, 11.063], [3.842, 1.117, 14.198], [1.293, 3.127, 14.386], [8.01, 1.032, 10.913], [9.432, 4.738, 11.405], [6.242, 3.018, 19.33], [7.3, 6.359, 14.165], [6.494, 3.827, 13.841], [8.921, -0.099, 16.223], [9.391, 9.895, 19.915], [4.28, 5.263, 14.453], [5.072, 7.508, 15.665], [6.125, 4.663, 16.036]]}, "run_times": ["melt and quench of 2 cells with the learned potential PET-MAD, 64 runs (166 atoms): 3,061 to 6,061 s each on 4 vCPUs (AMD EPYC, Intel Xeon).", "r²SCAN relaxation, 127 runs (166 atoms): 162 to 914 s each on 16 vCPUs (AMD EPYC, Intel Xeon).", "HSE06 single point, 4 runs (166 atoms): 492 to 948 s each on 16 vCPUs (AMD EPYC, Intel Xeon)."]}